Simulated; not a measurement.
{"formula": "TiBr4", "space_group": "Pa-3", "property": "relaxed structure and ground state", "method": {"name": "PBE", "program": "dft", "in_general": "The crystal is relaxed with density functional theory in a plane-wave PAW code, using PBE, a GGA functional, with spin. DFT starts from a learned potential's guess (PET-MAD or PET-OMat) where that lies near the starting structure, and from the starting structure too where the guess goes far. A few collinear magnetic orders are tried wherever a moment survives, and the relaxation keeps the starting symmetry unless such an order lowers it. All this is at 0 K, for perfectly ordered crystals, without zero-point energy, spin–orbit coupling, a Hubbard U or long-range dispersion forces."}, "caution": "Some of these results are doubtful; see the notes after them.", "structure": {"cell": {"a": 12.489}, "sites": [["Ti", "8c", 0.1352, 0.1352, 0.1352], ["Br", "8c", 0.2431, 0.2431, 0.2431], ["Br", "24d", 0.0223, 0.243, 0.0323]], "relaxed_in": "PBE", "starting_structure": "a measured one from the Crystallography Open Database", "before_relaxation": {"space_group": "Pa-3", "cell": {"a": 11.258}, "sites": [["Ti", "8c", 0.1311, 0.1311, 0.1311], ["Br", "8c", 0.248, 0.248, 0.248], ["Br", "24d", 0.0094, 0.2482, 0.0165]]}}, "values": {"volume_Å3_per_atom": 48.71, "density_g_per_cm3": 2.51, "formation_energy_eV_per_atom": -1.241, "band_gap_eV": 2.85, "least_direct_gap_eV": 2.85, "magnetic_order": "none"}, "measured": ["Measured at an unlisted temperature: a = 11.258 Å (Zhurnal Neorganicheskoi Khimii 35, 882, 1990; COD 1535632). The relaxed volume is 36.5% larger. In the measured cell, the relaxed fractional coordinates put every atom within 0.24 Å of its measured place."], "notes_on_the_results": {"notes": ["Relaxed TiBr₄: space group Pa-3, 40 atoms in the primitive cell, 48.71 Å³ per atom, 2.51 g/cm³", "Neighbours: Ti has 4 Br (1 at 2.33 and 3 at 2.34 Å) [TiBr₄ tetrahedron]. Br1 has 1 Ti at 2.33 Å. Br2 has 1 Ti at 2.34 Å.", "The strongest bonds, judged by their lengths, form separate TiBr₄ groups, and the shortest contact between those is Br–Br at 4.48 Å.", "Formation energy: −1.241 eV per atom, from hcp Ti (space group P6_3/mmc) and solid Br₂ (space group Cmce).", "Magnetism: no moments survive from a start with parallel spins.", "Band gap (PBE): 2.85 eV, direct, at Γ."], "on_the_method": {"caveats": ["Its layers, chains or molecules are all but unbound in this functional, so its volume probably depends on where the relaxation stopped."]}}, "run_times": {"this_calculation": ["The learned potential PET-MAD, first guess at the structure, which DFT may not use (40 atoms): 17 s on 4 vCPUs (AMD EPYC).", "PBE single point (40 atoms, 2×2×2 k-mesh, spin-polarised): 23 s on 4 vCPUs (AMD EPYC).", "PBE relaxation, 3 runs (40 atoms): from 6 s (3×3×3 k-mesh, 2 steps) to 40 s (2×2×2 k-mesh, 8 steps) on 16 vCPUs, summing to 64 s.", "PBE single point with band energies (40 atoms, 2×2×2 k-mesh, bands at 6 k-points): 16 s on 16 vCPUs (Intel Xeon).", "PBE single point with band energies (40 atoms, 2×2×2 k-mesh, bands at 2 k-points): 13 s on 4 vCPUs (AMD EPYC).", "Together these used 25 vCPU-minutes."]}}